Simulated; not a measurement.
{"formula": "Mg4Rh7P6", "space_group": "Im-3m", "property": "electric field gradients and quadrupole couplings", "method": {"name": "r²SCAN", "program": "dft", "known_error": "In our tests on 74 crystals, 83 quadrupole couplings of various elements lay typically 10% from the measured ones, and within 25% four times in five, though small ones can be far off."}, "notes": ["The gradients are for atoms at rest. Vzz is the tensor's principal value of largest size. A coupling is the size of eQVzz/h, for the isotope's tabulated quadrupole moment Q (Stone, IAEA, INDC(NDS)-0833, 2021). A site's number counts its element's sites in the structure's order."], "caution": "Some of these results are doubtful; see the notes after them.", "structure": {"cell": {"a": 7.849}, "sites": [["Mg", "8c", 0.25, 0.25, 0.25], ["Rh", "2a", 0, 0, 0], ["Rh", "12d", 0.25, 0, 0.5], ["P", "12e", 0.3198, 0, 0]], "relaxed_in": "r²SCAN", "starting_structure": "a measured one from the Crystallography Open Database"}, "values": {"sites": {"Mg": {"Vzz_1e21_V_per_m2": 2.78, "asymmetry": 0.0, "Vzz_axis": "along ⟨111⟩", "isotope": "25Mg", "quadrupole_coupling_size_MHz": 13.4, "highest_NQR_line_MHz": 4.02}, "Rh1": {"Vzz_1e21_V_per_m2": 0.0}, "Rh2": {"Vzz_1e21_V_per_m2": 4.39, "asymmetry": 0.0}, "P": {"Vzz_1e21_V_per_m2": -0.49, "asymmetry": 0.0}}}, "ground_state": {"method": "r²SCAN", "program": "dft", "energy_above_hull_meV_per_atom": 0, "magnetic_order": "none"}, "notes_on_the_results": {"notes": ["Among the atoms of Mg, Vzz lies along 4 different directions.", "At Rh2 and P, a coarser mesh of k-points may change the gradient by up to a quarter, or by 0.04 × 10²¹ V/m² where it is small."]}, "run_times": {"this_property": ["r²SCAN single point with electric field gradients (17 atoms, 10×10×10 k-mesh): 13 s on 16 vCPUs (AMD EPYC).", "r²SCAN single point with electric field gradients (17 atoms, 8×8×8 k-mesh): 15 s on 4 vCPUs (AMD EPYC).", "Together these used 4.5 vCPU-minutes."]}}